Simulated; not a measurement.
{"formula": "Y5Ni2Sb", "space_group": "I4/mcm", "property": "orbital make-up of the electronic states", "method": {"name": "r²SCAN, with Löwdin's projections of the states", "program": "our DFT code", "known_error": "In our tests on 61 crystals, our DFT code and VASP agreed within 0.05 eV on a centre and 1 point on a share nine times in ten, but another choice of orbitals often changes a share by 10 to 60% of itself, and typically moves a centre by 0.1 eV, or by 0.3 for an early metal's d and 0.7 for a metal's p."}, "notes": ["Our DFT code projects the states on free atoms' orbitals, made orthogonal by Löwdin's method, and our own script averages over energy, so counts and shares are approximate.", "A shell's centre is the mean energy of the middle 80% of its filled states, over all its element's atoms, and its marks are the means around their 10% and 90% points. Its count includes its share of the bonds, so a formally empty shell has one too.", "Energies are from the Fermi level, and states are counted down to −12 eV, or −17 for Y 4d, Sb 5s and Sb 5p. A shell may have gaps between its marks, so its centre is a mean and needn't be a level. Weight in a distant band can pull a mark far out, and the centre too.", "Densities of states are of both spins, and are converged to about 5%, except beside narrow peaks and in dips. Those at the Fermi level are averaged over about 0.1 eV, so beside a steep edge they take in its tail.", "The rest of the states lies in shells that aren't named, such as most elements' outer s, or in no orbital, as between the atoms. Most metals' empty p shells aren't projected on, so their neighbours' counts and shares take in part of that weight.", "The d shell of Y is wide enough to take in part of the neighbours' states, so its weight in the filled states and at the Fermi level can be too high.", "These states are calculated without spin–orbit coupling, which would split Sb 5p."], "values": {"filled_shells": {"Y 4d": {"electrons_per_atom": 2.1, "centre_eV": -1.7, "lower_mark_eV": -3.8, "upper_mark_eV": -0.2}, "Ni 3d": {"electrons_per_atom": 8.8, "centre_eV": -1.89, "lower_mark_eV": -2.4, "upper_mark_eV": -1.3}, "Sb 5s": {"electrons_per_atom": 1.5, "centre_eV": -9.9, "lower_mark_eV": -10.0, "upper_mark_eV": -8.4}, "Sb 5p": {"electrons_per_atom": 3.9, "centre_eV": -3.17, "lower_mark_eV": -4.2, "upper_mark_eV": -1.4}}, "states_at_the_fermi_level_per_eV_per_atom": 0.81, "mean_states_per_eV_per_atom_in_ranges_from_the_fermi_level": {"−1.5 to 0 eV": 0.71, "−0.3 to 0 eV": 0.9, "0 to 0.3 eV": 0.87, "0 to 1.5 eV": 1.1}, "shares_at_the_fermi_level_percent": {"Y 4d": 70, "Ni 3d": 10, "Sb 5p": 2, "the rest": 17}, "states_at_the_fermi_level_per_eV_per_atom_of_its_element": {"Y 4d": 0.91, "Ni 3d": 0.34, "Sb 5s": 0.023, "Sb 5p": 0.13}}, "structure": {"cell": {"a": 7.671, "c": 13.292}, "sites": [["Y", "4c", 0, 0, 0], ["Y", "16l", 0.1565, 0.6565, 0.1368], ["Ni", "8h", 0.3692, 0.8692, 0], ["Sb", "4a", 0, 0, 0.25]], "relaxed_in": "r²SCAN", "starting_structure": "a calculated one from the Materials Project"}, "ground_state": {"method": "r²SCAN", "program": "our DFT code", "energy_above_hull_meV_per_atom": 16, "magnetic_order": "none"}, "notes_on_the_results": {"notes": ["Within 1.5 eV of the Fermi level the density of states, per eV and atom and averaged over about 0.1 eV, is highest (1.86) at the lower end of that range. Within 1.5 eV of the Fermi level it is lowest (0.26) at −1.30 eV."]}, "run_times": {"this_property": ["Our DFT code, r²SCAN single point with density of states (16 atoms, 6×6×6 k-mesh, 10×10×10 k-mesh for the density of states): 42 s on 16 vCPUs (AMD EPYC)."]}}